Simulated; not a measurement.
{"formula": "Ag5Au3", "space_group": "I-4m2", "property": "optical response and colour of a metal", "method": {"name": "r²SCAN", "program": "dft", "known_error": "In our tests on 21 metals, its reflectance near 633 nm missed the measured one by 4 percentage points in the median, but by 19 to 28 in copper, TiN and AuAl₂, and in an earlier test by 38 in VN."}, "notes": ["The spectrum is that of independent particles, without local fields or spin–orbit coupling. The free electrons' damping isn't calculated, but taken as 0.1 eV. The transitions between bands are smeared by 0.1 eV, and their lifetimes, which would smooth peaks and dips, are left out.", "A reflectance is a flat surface's at normal incidence, and the colour is that of its mirror reflection in daylight. They and ε are means over polarisations. The film is free-standing and has that mean ε, and the sunlight is AM1.5G. The sphere is far smaller than the wavelength, and a value for a range is a mean over photon energy. The dip is the lowest clear local minimum from 390 to 750 nm, and its place is only rough.", "r²SCAN puts the filled d bands of Ag and Au too high, so any transitions from them begin too low, in a true metal by some tenths of an eV.", "The lowest plasmon is taken as the first energy at which ε₁ rises through zero with an ε₂ under 2, or under 5 if that zero is sharp."], "structure": {"cell": {"a": 4.103, "c": 16.51}, "sites": [["Ag", "2a", 0, 0, 0], ["Ag", "4e", 0, 0, 0.2503], ["Ag", "4f", 0, 0.5, 0.125], ["Au", "2b", 0, 0, 0.5], ["Au", "4f", 0, 0.5, 0.6258]], "relaxed_in": "r²SCAN", "starting_structure": "a calculated one from the Alexandria database"}, "values": {"unscreened_plasma_energy_of_free_electrons_eV": 8.0, "least_unscreened_plasma_energy_over_polarisations_eV": 7.87, "polarisation_of_plasmon_and_onset": "none, as they are those of the mean ε", "lowest_plasmon_eV": null, "interband_onset_eV": null, "reflectance_percent": {"450 nm": 43, "550 nm": 92, "633 nm": 94, "650 nm": 94}, "permittivity_at_633_nm": {"ε1": -16, "ε2": 2.1}, "dip_in_reflectance": {"wavelength_nm": 420, "reflectance_percent": 32}, "interband_ε2": {"0.5 eV": 75, "0.75 eV": 31, "1 eV": 11, "1.25 eV": 5.0, "1.5 eV": 2.8, "2 eV": 1.2, "3 eV": 4.6, "5 eV": 4.3}, "plasmonic_quality_−ε1/ε2_at_633_nm": 7.7, "colour_CIELAB": {"L*": 96, "a*": -11, "b*": 32, "C*": 34}, "sunlight_absorbed_by_an_opaque_piece_percent": 14, "daylight_through_a_10_nm_film_percent": 62, "width_of_hyperbolic_range_eV": 0.0, "absorption_of_a_small_sphere_in_water_um2_per_um3": {"400 to 700 nm": 42, "700 to 1350 nm": 0.71}, "mean_interband_ε2_from_800_to_2500_nm": 21}, "ground_state": {"method": "r²SCAN", "program": "dft", "energy_above_hull_meV_per_atom": 2, "magnetic_order": "none"}, "notes_on_the_results": {"notes": ["The free electrons' plasma energy is 8.00 eV (7.9 across c and 8.2 along c). The mean ε₁ first rises through zero at 6.38 eV, but with an ε₂ of 2.9 that is too damped to count as a plasmon. With such a loss a zero counts only if its width is under a fifth of its energy, and this one's width is more than that energy. The mean ε has no plasmon up to 23 eV.", "Up to 8 eV, the mean ε₂ of the transitions between bands has a local peak of 6.1 at 3.4 eV. It is already over 1 at 0.3 eV, the lowest energy that is looked at, so no onset is given. But it falls under 1 higher up. Counting only energies below 5 eV, it stays there longest from 2.12 eV, and that stretch ends at 2.58 eV.", "Between 0.5 and 5 eV, a small sphere of it in water absorbs with its most prominent peak at 2.62 eV, where its cross-section for each volume is 183 μm² per μm³ and ε is −3.7 + 1.4i. The sphere's plasmon needs ε₁ near −3.5 and a small ε₂."]}, "run_times": {"this_property": ["r²SCAN single point with independent-particle optics (8 atoms, 512 k-points, 121 bands, k·p interpolation between the k-points): 1.7 min on 4 vCPUs (AMD EPYC)."]}}